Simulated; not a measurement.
{"formula": "Ni2RuIr", "space_group": "I-4m2", "property": "Mössbauer parameters", "of": {"nucleus": "99Ru"}, "method": {"name": "r²SCAN", "program": "dft", "known_error": "In our tests its isomer shifts missed 11 measured ones by 0.06 mm/s on average, of a range of 1.9."}, "notes": ["The parameters are for atoms at rest. Velocities are for the γ ray of 89.4 keV. The coupling is eQVzz, for the excited level's tabulated quadrupole moment Q of +231 mb (Stone, IAEA, INDC(NDS)-0833, 2021).", "The isomer shift is against Ru metal, from the density at the nucleus by a straight line that is fitted to the measured shifts of 11 sites. Four of those are complex ions, which we calculated in salts of our own choice. We haven't compared this nucleus's calculated couplings with measured ones.", "Spin–orbit coupling is left out, which can move the gradients at and beside Ir. In our tests it moved some heavy elements' by next to nothing, and Bi's in Bi₂Se₃ by over half."], "structure": {"cell": {"a": 3.609, "c": 7.48}, "sites": [["Ni", "2a", 0, 0, 0], ["Ni", "2c", 0, 0.5, 0.25], ["Ru", "2b", 0, 0, 0.5], ["Ir", "2d", 0, 0.5, 0.75]], "relaxed_in": "r²SCAN", "starting_structure": "a calculated one from the Alexandria database"}, "values": {"sites": {"Ru": {"isomer_shift_mm_per_s": -0.05, "quadrupole_coupling_mm_per_s": -0.02, "Vzz_1e21_V_per_m2": -0.2, "asymmetry": 0, "Vzz_axis": "along c"}}}, "ground_state": {"method": "r²SCAN", "program": "dft", "energy_above_hull_meV_per_atom": 41, "magnetic_order": "none"}, "notes_on_the_results": {"notes": ["By Löwdin's projections, Ru's d orbitals hold 7.31 electrons, and dxy + dx²−y² − (dxz + dyz)/2 − dz² is +0.10, with z along the axis of Vzz. These counts move charge from anions to cations, so they compare only between sites with like neighbours, and to about 0.03 electron. A positive imbalance makes Vzz more positive, but uneven p orbitals, which aren't counted, often outweigh it."]}, "run_times": {"this_property": ["r²SCAN single point with electric field gradients (4 atoms, 21,296 k-points): 35 s on 16 vCPUs (AMD EPYC).", "r²SCAN single point with electric field gradients (4 atoms, 8,192 k-points): 57 s on 4 vCPUs (AMD EPYC).", "r²SCAN single point (4 atoms, 4,500 k-points): 40 s on 4 vCPUs (AMD EPYC).", "Together these used 16 vCPU-minutes."]}}